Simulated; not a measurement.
{"formula": "BiMnS2Br", "space_group": "C2/m", "property": "lattice thermal conductivity", "of": {"temperature_K": 600}, "method": {"name": "the phonons' Boltzmann equation with three-phonon, four-phonon and isotope scattering but none by spins, and wave-like tunnelling between branches, on forces from r²SCAN", "program": "The DFT code, phono3py 4.13 and FourPhonon 1.3, with our own scripts for the force constants", "known_error": "In our tests near 300 K, some in PBEsol, crystals that were too anharmonic for this method or had imaginary modes came out at 0.3 to 4 times the measured value."}, "notes": ["The crystal is taken as perfectly ordered, and any mixing of its elements on one kind of site, as in a solid solution, would usually lower the conductivity, and greatly if their masses differ widely.", "Wavevectors q are in the reciprocal axes of the conventional cell.", "The vibrations are calculated without spin–orbit coupling, which can shift them with such heavy atoms.", "The remaining notes are on the crystal's structure and ground state.", "Without spin–orbit coupling, the gap in r²SCAN of a compound of Pb, Bi or Po can be far wider than the real one, as it is in PbTe and Bi₂Te₃.", "With spin–orbit coupling a gap in r²SCAN is usually too narrow, so it needn't be nearer the real one than the gap without.", "r²SCAN can choose the wrong magnetic order, or give one to a crystal that really has none."], "caution": "Some of these results are doubtful; see the notes after them.", "values": {"conductivity_W_per_m_K": null}, "structure": {"cell": {"a": 12.711, "b": 3.938, "c": 9.492, "beta": 91.71}, "sites": [["Bi", "4i", 0.287, 0, 0.1975], ["Mn", "2a", 0, 0, 0], ["Mn", "2c", 0, 0, 0.5], ["S", "4i", 0.0709, 0, 0.7552], ["S", "4i", 0.3629, 0, 0.9462], ["Br", "4i", 0.3652, 0, 0.5633]], "relaxed_in": "r²SCAN", "starting_structure": "a calculated one from the Materials Project"}, "ground_state": {"method": "r²SCAN", "program": "dft", "energy_above_hull_meV_per_atom": 0, "magnetic_order": "antiferromagnetic"}, "notes_on_the_results": {"notes": ["The conductivity isn't settled, since at 600 K the calculated widths of its phonons are on average 12.5% of their frequencies, and we trust this perturbation theory only up to 8%. The fitted force constants give no imaginary phonon.", "The solution itself came to 0.69 W/(m K), as a mean over directions. That and the figures below may be far off, and count as no values. In our tests, crystals that were too anharmonic mostly came out at 0.4 to 0.9 times their measured conductivities, but CuI at 4 times. The force constants were fitted to the forces in 70 randomly displaced supercells, with Born charges found by perturbation theory with PBEsol+U, on the crystal as relaxed in that, with a U of 3.9 eV on Mn.", "By direction, the solution came to 0.53 W/(m K) along a, 0.99 along b and 0.54 along c, and its principal values are 0.49, 0.58 and 0.99. The lowest lies 41° from a.", "The forces are those of the antiferromagnetic state that was calculated, at 0 K. Its spins then have less symmetry than the crystal, so the fit averages the force constants over their domains, and misses the harmonic forces by 0.5%. Heat that the spins carry is left out, and so is their scattering of phonons. That scattering would lower the lattice's part, above all where the spins are disordered. In our test at 300 K, MnF₂, MnO and MnTe, and NiO and Fe₂O₃ with a U, came out at 0.7 to 1.4 times their measured conductivities, but Cr₂O₃ at 3.4 times.", "The heat capacity is 1.72 MJ/(m³ K). In displacements as large as classical thermal motion's, the cubic forces are 26% of the harmonic ones. The strongest bonds set that figure, which says little of a loosely held atom. Over all the modes, most of which carry little heat, the phonons' widths are on average 12.5% of their frequencies. Four-phonon collisions make 19% of the scattering of those that carry the heat.", "Half of the heat is carried by phonons below 31 cm⁻¹, and nine tenths below 129, in a spectrum that reaches 310. Half is carried by free paths of over 7.3 nm, in modes that hold 0.70% of the heat capacity. Half is carried by phonons that are faster than 1.8 km/s, and half by those that live longer than 3.9 ps. These medians follow whichever modes still carry the heat, so more scattering can raise them. Those figures are of the mean over directions. In the worst one, half of the heat is carried by modes that hold 0.17% of the heat capacity, and the carriers' velocities have a median component that way of 1.2 km/s, and their lifetimes a median of 8.0 ps. In the best, those are 1.2%, 1.3 km/s and 2.5 ps.", "By frequency, in steps of 20 cm⁻¹ from zero, the shares of the heat are 29, 31, 14, 9, 4, 2, 2, 2 and 2%, with 5% above 180. By branch, counted from the lowest at each wavevector, the first 6 carry 24, 20, 21, 5, 3 and 3%, and the other 24 together 23%.", "These are the 8 modes with the largest shares of the heat on this mesh of 1,050 wavevectors, each with its number of equivalent wavevectors, its frequency, speed and lifetime, and their joint share: branch 3 at q = (0, 1/15, 0), ×2, 23 cm⁻¹, 3.9 km/s, 15 ps, 3.3%; branch 2 at q = (1/5, 1/15, 0), ×4, 16 cm⁻¹, 2.1 km/s, 29 ps, 3.0%; branch 3 at q = (0, 1/15, 1/7), ×4, 28 cm⁻¹, 3.6 km/s, 9.7 ps, 2.9%; branch 3 at q = (1/5, 0, 0), ×2, 18 cm⁻¹, 3.3 km/s, 20 ps, 2.9%; branch 1 at q = (0, 0, 1/7), ×2, 10 cm⁻¹, 2.0 km/s, 52 ps, 2.7%; branch 1 at q = (1/5, 1/15, 0), ×4, 15 cm⁻¹, 1.9 km/s, 25 ps, 2.3%; branch 1 at q = (1/5, 0, 0), ×2, 10 cm⁻¹, 2.1 km/s, 37 ps, 2.3%; branch 2 at q = (0, 0, 1/7), ×2, 10 cm⁻¹, 2.0 km/s, 40 ps, 2.1%. The modes nearest Γ also stand for the longer waves that the mesh misses, so their shares, and those of the lowest frequencies, depend on the mesh. The four-phonon rates are sampled at random, so the lifetime and share of a mode that is scattered mostly that way can be far off.", "It would be 18% higher without four-phonon scattering, the same with one isotope of each element, and the same by relaxation times, which treat every collision as resisting the flow. Tunnelling between modes gives 34% of it, or 0.24 W/(m K), which is left out of the shares of the heat above. Our own correction for the longest sound waves, which phono3py's mesh samples poorly, gives 9% of the conductivity. In grains of 100 nm, whose walls scatter every phonon, it is 0.61 W/(m K), or 88% as much. That includes 0.23 W/(m K) of tunnelling, which was calculated again with the walls' scattering added to the modes' widths. Of the heat in those grains, tunnelling aside, half is carried below 38 cm⁻¹ and nine tenths below 145, and the lowest three branches carry 59%. With tunnelling, the conductivity within such a grain is 0.46 W/(m K) along a, 0.90 along b and 0.46 along c. Tunnelling isn't calculated again for the mean values without four-phonon scattering and with one isotope of each element, but is held at 0.24 W/(m K).", "By the fitted force constants, the lowest optical mode at Γ is 37 cm⁻¹, moving the atoms mostly along b, with 96% of its kinetic energy on Bi; and the lowest mode of the waves that double the cell, at q = (0, 0, 1/2), is 26 cm⁻¹, moving the atoms mostly along b, with 79% of its kinetic energy on Bi and 13% on S. Under 40 cm⁻¹ the fit can be off by tens of cm⁻¹, and can hide a weak instability. A mode can be low because its atoms are heavy, so these shares needn't show which atom is held most loosely.", "At 600 K its phonons are strongly damped. Heat then also shifts their frequencies, which is left out, and can change the value by a third or more.", "A separate calculation of its harmonic spectrum, by frozen waves, found no imaginary mode at its own wavevectors."]}, "run_times": {"this_property": ["Drawing of randomly displaced supercells: 2 s on 4 vCPUs (Intel Xeon).", "r²SCAN single point, 74 runs (spin-polarised): from 14 s (60 atoms, 4 k-points) to 76 s (100 atoms, 2×2×2 k-mesh) on 16 vCPUs (AMD EPYC), summing to 49 min.", "PBEsol+U single point (20 atoms, 24 k-points, spin-polarised): 20 s on 4 vCPUs (AMD EPYC).", "PBEsol+U single point (20 atoms, 80 k-points, spin-polarised): 17 s on 16 vCPUs (AMD EPYC).", "PBEsol+U relaxation (20 atoms, 24 k-points, spin-polarised, 9 steps): 21 s on 16 vCPUs (AMD EPYC).", "PBEsol+U single point with band energies, 2 runs (20 atoms, 80 k-points, spin-polarised): 28 s (bands at 45 k-points) and 38 s (bands at 109 k-points) on 16 vCPUs (AMD EPYC).", "PBEsol+U DFPT permittivity and Born charges with their ground state (20 atoms, 48 k-points, further k-points of its own for the field's response, spin-polarised): 1.9 min on 16 vCPUs (AMD EPYC).", "phono3py and FourPhonon, phonon Boltzmann transport with three-phonon scattering and randomly sampled four-phonon processes, after a fit of force constants to given forces (10 atoms, 1,050 three-phonon q-points): 6.5 min on 16 vCPUs (AMD EPYC).", "Together these used 16 vCPU-hours."]}}